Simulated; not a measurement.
{"series": "H on the dangling bonds in a stack of nitrided SiO₂ on Si(001)", "what_changes": "the site", "about": "These values are gathered from the members' own records, and the series may have further members that aren't given here. A pair of members is compared in the methods that have both. The methods disagree on it if two put it in opposite orders, each by more than any stated margin, and it's otherwise too close to tell if one is within that margin. Signs are counted likewise. A percentage is null where the mean size is within the margin. Agreement between methods doesn't show that they're right.", "quantities": [{"quantity": "the binding energy against the free atoms or radicals, in eV, with the Fermi level at mid-gap in Si", "methods_and_checks": ["Plane-wave PAW DFT, with waves that fade out about a cutoff of 510 eV and end at 561, the one k-point (¼, ¼, ¼) and 0.01 eV of Gaussian smearing. The meta-GGA r²SCAN and the screened hybrid HSE06 each relaxed all the atoms, at a fixed lattice. The learned potential PET-MAD proposed the forms. Each defect is in its lowest held charge, and a group such as OH is whole unless a note says otherwise. A layer's band edges are calculated apart, in the same functional on a k-mesh, and lined up by the potential at its inner atoms. They are the bulk material's, and lack a thin layer's confinement, though a monolayer's are those of the lone sheet. A crystal's have r²SCAN's shift from spin–orbit coupling, which nothing else has, and a glass's lie in the tails of its bands. Against 10 measured activation energies of H₂'s reaction with dangling bonds and of the H's loss, with zero-point terms, HSE06 was 0.35 eV off on average (16% of their size). That missed our marks, but beat predicting no change between like cases. The others' mean misses were: HISS 0.36 eV (17%), r²SCAN 0.39 eV (18%). At the Si and Ge of a channel, its barriers counted from H₂ in the gas were on average 0.33 eV too low (21%), and its energies to free an H atom 0.48 eV too high (18%). Some of the measured barriers count from H₂ dissolved in the oxide, which could move that first error by 0.1 eV (6%) either way. Those are all in Si, SiGe, SiC or SiO₂, and no other material's, passivant's or step's energy was checked. r²SCAN's anharmonic X–H stretches were on average 2.6% from 12 measured ones, some of them on free surfaces. That failed our check, as it did no better between like cases than predicting no change. Against 10 measured levels of dangling bonds at Si and SiC under SiO₂, HSE06 was 0.58 eV off on average (28% of the gap). That failed our check, as it did no better between like cases than predicting no change. On Si its +1/0 levels were on average 0.31 eV too low (28%), and its 0/−1 levels 0.13 eV too high (12%). On SiC those of a C adatom over a second-layer C, which may not be the measured centre, were 2.01 eV too high (62%). Against 46 measured levels of main-group defects in bulk crystals, placed in the middle of such stacks' channels, HSE06 gave a value for 43, and was 0.13 eV off on average (7% of the gap). That missed our marks, but beat predicting no change between like cases. Against 24 measured levels of transition metals placed likewise, HSE06 was 0.18 eV off on average (13% of the gap). That passed our check. Against 9 measured levels in insulators, which are less surely assigned, HSE06 gave a value for 7, and was 0.54 eV off on average (8% of the insulator's calculated gap), mostly too low. That missed our marks, but beat predicting no change between like cases. Against 36 measured valence offsets at insulators, HSE06 was 0.73 eV off on average (36% of their size), mostly too low. That missed our marks, but beat predicting no change between like cases. HSE06's isotropic hyperfine couplings were a median of 22% from 9 measured ones. That missed our marks, but beat predicting no change between like cases."], "members": [{"member": "a dangling bond on N, backed by two Si, at H146, 2.0 Å into the amorphous SiO₂ from interface 2, Si(001) under nitrided SiO₂", "note": "At mid-gap HSE06 has the charge −1 when bare, and 0 with the passivant.", "HSE06": 4.37, "HISS": 4.57, "r²SCAN": 4.24}, {"member": "a dangling bond on Si, backed by three O, at H148, 5.9 Å into the amorphous SiO₂ from interface 1, Si(001) under nitrided SiO₂", "HSE06": 4.1, "HISS": 4.19, "r²SCAN": 4.11}, {"member": "a dangling bond on Si, backed by three Si (a model of the Pb1 centre), at H136, 0.6 Å into the Si from interface 2, Si(001) under nitrided SiO₂", "HSE06": 3.5, "HISS": 3.56, "r²SCAN": 3.52}, {"member": "a dangling bond on Si, backed by three Si, at H133, 1.4 Å into the Si from interface 1, Si(001) under nitrided SiO₂", "HSE06": 3.47, "HISS": 3.52, "r²SCAN": 3.48}], "agreement": {"margin": 0.05, "all methods": {"on_each_member's_sign": {"agree": 4, "disagree": 0}, "on_each_pair's_order": {"agree": 5, "disagree": 0, "too_close_to_tell": 1}}, "HISS against HSE06": {"on_each_member's_sign": {"agree": 4, "disagree": 0}, "on_each_pair's_order": {"agree": 5, "disagree": 0, "too_close_to_tell": 1}, "mean_difference": 0.1, "mean_absolute_difference_as_percent_of_the_mean_size": 2.6, "mean_absolute_difference_in_changes_between_members_as_percent_of_their_mean_size": 14.5}, "r²SCAN against HSE06": {"on_each_member's_sign": {"agree": 4, "disagree": 0}, "on_each_pair's_order": {"agree": 5, "disagree": 0, "too_close_to_tell": 1}, "mean_difference": -0.0225, "mean_absolute_difference_as_percent_of_the_mean_size": 1.1, "mean_absolute_difference_in_changes_between_members_as_percent_of_their_mean_size": 13.6}}}, {"quantity": "the energy that passivation takes up, in eV, with atoms exchanged with their elements and the Fermi level at mid-gap in Si", "methods_and_checks": ["Plane-wave PAW DFT, with waves that fade out about a cutoff of 510 eV and end at 561, the one k-point (¼, ¼, ¼) and 0.01 eV of Gaussian smearing. The meta-GGA r²SCAN and the screened hybrid HSE06 each relaxed all the atoms, at a fixed lattice. The learned potential PET-MAD proposed the forms. Each defect is in its lowest held charge, and a group such as OH is whole unless a note says otherwise. A layer's band edges are calculated apart, in the same functional on a k-mesh, and lined up by the potential at its inner atoms. They are the bulk material's, and lack a thin layer's confinement, though a monolayer's are those of the lone sheet. A crystal's have r²SCAN's shift from spin–orbit coupling, which nothing else has, and a glass's lie in the tails of its bands. Against 10 measured activation energies of H₂'s reaction with dangling bonds and of the H's loss, with zero-point terms, HSE06 was 0.35 eV off on average (16% of their size). That missed our marks, but beat predicting no change between like cases. The others' mean misses were: HISS 0.36 eV (17%), r²SCAN 0.39 eV (18%). At the Si and Ge of a channel, its barriers counted from H₂ in the gas were on average 0.33 eV too low (21%), and its energies to free an H atom 0.48 eV too high (18%). Some of the measured barriers count from H₂ dissolved in the oxide, which could move that first error by 0.1 eV (6%) either way. Those are all in Si, SiGe, SiC or SiO₂, and no other material's, passivant's or step's energy was checked. r²SCAN's anharmonic X–H stretches were on average 2.6% from 12 measured ones, some of them on free surfaces. That failed our check, as it did no better between like cases than predicting no change. Against 10 measured levels of dangling bonds at Si and SiC under SiO₂, HSE06 was 0.58 eV off on average (28% of the gap). That failed our check, as it did no better between like cases than predicting no change. On Si its +1/0 levels were on average 0.31 eV too low (28%), and its 0/−1 levels 0.13 eV too high (12%). On SiC those of a C adatom over a second-layer C, which may not be the measured centre, were 2.01 eV too high (62%). Against 46 measured levels of main-group defects in bulk crystals, placed in the middle of such stacks' channels, HSE06 gave a value for 43, and was 0.13 eV off on average (7% of the gap). That missed our marks, but beat predicting no change between like cases. Against 24 measured levels of transition metals placed likewise, HSE06 was 0.18 eV off on average (13% of the gap). That passed our check. Against 9 measured levels in insulators, which are less surely assigned, HSE06 gave a value for 7, and was 0.54 eV off on average (8% of the insulator's calculated gap), mostly too low. That missed our marks, but beat predicting no change between like cases. Against 36 measured valence offsets at insulators, HSE06 was 0.73 eV off on average (36% of their size), mostly too low. That missed our marks, but beat predicting no change between like cases. HSE06's isotropic hyperfine couplings were a median of 22% from 9 measured ones. That missed our marks, but beat predicting no change between like cases."], "members": [{"member": "a dangling bond on N, backed by two Si, at H146, 2.0 Å into the amorphous SiO₂ from interface 2, Si(001) under nitrided SiO₂", "note": "At mid-gap HSE06 has the charge −1 when bare, and 0 with the passivant.", "HSE06": -2.11, "HISS": -2.31, "r²SCAN": -1.91}, {"member": "a dangling bond on Si, backed by three O, at H148, 5.9 Å into the amorphous SiO₂ from interface 1, Si(001) under nitrided SiO₂", "HSE06": -1.84, "HISS": -1.93, "r²SCAN": -1.77}, {"member": "a dangling bond on Si, backed by three Si (a model of the Pb1 centre), at H136, 0.6 Å into the Si from interface 2, Si(001) under nitrided SiO₂", "HSE06": -1.24, "HISS": -1.3, "r²SCAN": -1.18}, {"member": "a dangling bond on Si, backed by three Si, at H133, 1.4 Å into the Si from interface 1, Si(001) under nitrided SiO₂", "HSE06": -1.2, "HISS": -1.26, "r²SCAN": -1.14}], "agreement": {"margin": 0.05, "all methods": {"on_each_member's_sign": {"agree": 4, "disagree": 0}, "on_each_pair's_order": {"agree": 5, "disagree": 0, "too_close_to_tell": 1}}, "HISS against HSE06": {"on_each_member's_sign": {"agree": 4, "disagree": 0}, "on_each_pair's_order": {"agree": 5, "disagree": 0, "too_close_to_tell": 1}, "mean_difference": -0.103, "mean_absolute_difference_as_percent_of_the_mean_size": 6.4, "mean_absolute_difference_in_changes_between_members_as_percent_of_their_mean_size": 13.5}, "r²SCAN against HSE06": {"on_each_member's_sign": {"agree": 4, "disagree": 0}, "on_each_pair's_order": {"agree": 5, "disagree": 0, "too_close_to_tell": 1}, "mean_difference": 0.0975, "mean_absolute_difference_as_percent_of_the_mean_size": 6.1, "mean_absolute_difference_in_changes_between_members_as_percent_of_their_mean_size": 12.9}}}]}